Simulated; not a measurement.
{"formula": "Mg2GeO4", "space_group": "Pnma", "property": "point defect", "of": {"defect": "Ge vacancy"}, "method": {"name": "HSE06 supercell at one k-point, with the atoms held where r²SCAN left them after a search in PBEsol, and corrected for its size", "program": "VASP 6.6.1, with our DFT code for the band gap and the permittivities, and pydefect 0.10.1 for the correction", "known_error": "This sort of defect wasn't checked systematically, but donors' levels deeper than 0.1 eV were 0.3 eV from measured ones on average, and anion vacancies' 0.5 eV."}, "notes": ["Charges from +2 to −4 were calculated, in a supercell of 112 atoms whose images lie 11.5 Å apart. There, at one mean-value k-point, away from Γ, VASP relaxed 60 defect structures with PBEsol, and then, with r²SCAN, the best at each charge that the defect held. A relaxation stops, often at its first step in the second functional, once it is predicted to gain under 4 meV more in the first or 8 meV in the second, and that gain is counted. One that runs out of steps may have up to 50 meV left. The size correction (after Kumagai and Oba) uses a static permittivity of 7.4 to 7.7 by axis.", "Each charge's spin was chosen at a k-point that splits degenerate levels, and in PBEsol unless another came close there, so a higher one may be the true one. Only the nearest neighbours are listed, so longer bonds may be left out.", "The remaining notes are on the crystal's structure and ground state.", "A real form can lie above another if it is made at high pressure or temperature. DFT can also misrank two forms, as r²SCAN puts rutile above anatase, and hcp Co above bcc.", "The gap in r²SCAN is typically 20 to 30% too narrow, by our tests."], "caution": "Some of these results are doubtful; see the notes after them.", "values": {"host_band_gap_eV": 5.47, "stable_charges": [2, 1, 0, -2, -3, -4], "further_charges_may_be_stable": true, "transition_levels": [{"charges": "+2/+1", "above_valence_band_eV": 1.31, "below_conduction_band_eV": 4.16}, {"charges": "+1/0", "above_valence_band_eV": 2.16, "below_conduction_band_eV": 3.31}, {"charges": "0/-2", "above_valence_band_eV": 3.23, "below_conduction_band_eV": 2.24}, {"charges": "-2/-3", "above_valence_band_eV": 3.59, "below_conduction_band_eV": 1.88}, {"charges": "-3/-4", "above_valence_band_eV": 4.17, "below_conduction_band_eV": 1.3}]}, "structure": {"cell": {"a": 10.292, "b": 6.023, "c": 4.913}, "sites": [["Mg", "4a", 0, 0, 0], ["Mg", "4c", 0.2243, 0.25, 0.4928], ["Ge", "4c", 0.4053, 0.25, 0.9356], ["O", "4c", 0.06, 0.25, 0.7292], ["O", "4c", 0.4082, 0.25, 0.2883], ["O", "8d", 0.1647, 0.521, 0.2661]], "relaxed_in": "r²SCAN", "starting_structure": "a calculated one from the Materials Project"}, "ground_state": {"method": "r²SCAN", "program": "our DFT code", "energy_above_hull_meV_per_atom": 18, "magnetic_order": "none"}, "notes_on_the_results": {"notes": ["VASP then ran HSE06 on seven of the defect's structures and on the perfect cell, with the atoms held. Those are the states that were stable in r²SCAN or might become so, and the hybrid hasn't tested any other charge. The valence-band top is the perfect cell's highest level, moved by r²SCAN's step from its k-point to the true top, and the gap of 5.5 eV is HSE06's by our DFT code.", "A hybrid can put a charge's structures and spins in another order than r²SCAN does, and tends to favour bonds between anions. So any other one that r²SCAN had relaxed was to be repeated too, if by r²SCAN's differences of energy it would come within 0.2 eV of being stable in HSE06, or within 0.8 eV where it has more such bonds than r²SCAN's choice. That added five runs, at a charge of 0, −1 and −2. For the charge of 0, a state with one more such bond and no unpaired electron lies 0.39 eV below the first one that HSE06 ran, and takes its place. r²SCAN had put it about as low as its own choice.", "As the Fermi level rises through the gap, the defect's charge goes from +2 to +1, then 0, then −2, then −3, then −4. (+2/+1) lies 1.31 eV above the valence-band top and 4.16 eV below the conduction-band bottom. (+1/0) lies 2.16 eV above the valence-band top and 3.31 eV below the conduction-band bottom. (0/−2) lies 3.23 eV above the valence-band top and 2.24 eV below the conduction-band bottom. It takes more than one electron at once (negative U), and there the charge −1 lies 0.12 eV higher. (−2/−3) lies 3.59 eV above the valence-band top and 1.88 eV below the conduction-band bottom. (−3/−4) lies 4.17 eV above the valence-band top and 1.30 eV below the conduction-band bottom.", "At a charge of −4, its 4 nearest O (at first 1.73 to 1.79 Å away) move by 0.1 to 0.9 Å outwards. At a charge of −3, with one unpaired electron and 92% of the atoms' spin on two O, its 4 nearest O (at first 1.73 to 1.79 Å away) move by up to 0.9 Å outwards and 0.2 Å inwards. At a charge of −2, with two unpaired electrons and 93% of the atoms' spin on three O, its 4 nearest O (at first 1.73 to 1.79 Å away) move by up to 0.9 Å outwards. At a charge of 0, one O atom nearby moves 1.8 Å, into the empty site, and then has 2 O at 1.47 Å, while one other O atom moves 0.9 Å away from the site. At a charge of +1, with one unpaired electron and 79% of the atoms' spin on one O, one O atom nearby moves 1.8 Å, into the empty site, and then has 2 O at 1.40 to 1.51 Å. At a charge of +2, one O atom nearby moves 1.6 Å, into the empty site, and then has 2 O at 1.44 Å, while one other O atom moves 1.5 Å towards the site, and 4 atoms have between them formed 3 O–O bonds of 1.44 to 1.47 Å.", "At a charge of +2, HSE06 leaves a force of 1.0 eV/Å, net of any in the perfect cell, on an atom, so that state might gain up to some tenths of an eV by relaxing.", "At a charge of +2 at least one starting structure didn't settle, or rearranged the whole cell, and is left out. At a charge of −2 or above, the vacancy's holes can bond the anions around it in many ways. So further starting structures brought those anions together, or moved one towards the empty site. The most promising new structures, if any, were also relaxed in r²SCAN, and count where it finds them clearly lower. A still lower one isn't ruled out.", "The study in r²SCAN has these doubts, which the hybrid hasn't tested. With the Fermi level at the conduction-band bottom, Mg on Ge's site and a distant vacancy of Mg together cost 2.8 eV less, so there this vacancy may turn into such a pair.", "HSE06 often makes so wide a gap too narrow, by a few tenths of an eV or, in the widest, by over 2 eV, so levels may lie further from one edge or both than is given, and one just inside the true gap may be missed.", "Separate calculations, on this crystal or similar ones, suggest that, at a charge of −3 or −4, the vacancy may have a lower structure than this search found, in which an atom of another element has left its own site for the empty one. So a level may be off by some tenths of an eV. The values and notes are for the structures that were found, which may persist behind a barrier that wasn't calculated.", "The remaining notes are on the crystal's structure and ground state.", "The crystal lies 18 meV per atom above another structure of this formula, a measured one (COD 9010486) in space group Fd-3m."]}, "run_times": {"this_property": ["Our DFT code, r²SCAN single point (28 atoms, 36 k-points): 12 s on 4 vCPUs (AMD EPYC).", "Our DFT code, HSE06 single point (28 atoms, 16 k-points): 42 s on 16 vCPUs (AMD EPYC).", "Our DFT code, r²SCAN single point with band energies (28 atoms, 64 k-points, bands at 4 k-points): 22 s on 4 vCPUs (AMD EPYC).", "Our DFT code, r²SCAN DFPT Γ-point phonons, permittivity and Born charges with their ground state (28 atoms, 36 k-points, further k-points of its own for the field's response): 74 s on 16 vCPUs (AMD EPYC).", "pydefect, finite-size charge corrections, 58 runs: 1 to 4 s each on 4 vCPUs, summing to 2.1 min.", "Its runs, timed or not, include those on the perfect crystal, and the semilocal search for the defect's structures."]}}